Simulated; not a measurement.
{"formula": "Ba2AgAuP2", "space_group": "P-6m2", "property": "surface energy and work function", "of": {"face": "(1 0 -1 1)", "terminations": ["Ag, with P at 1.18 Å beneath it as cut", "Ba, with Au at 0.30 Å beneath it as cut"]}, "method": {"name": "r²SCAN+rVV10 on a slab", "program": "dft", "known_error": "In our r²SCAN tests, work functions were 0.2 eV too low on average and up to 0.7 (37 faces of 16 crystals), and five elements' mean surface energies within 21% of measurement; compounds' are untested."}, "notes": ["The surface stress is rough: in our test on one face of a metal, it went from 0.8 to 1.9 N/m with the mesh and the thickness.", "The cut breaks 11.5 Ba–P (3.40 to 3.41 Å), 2.3 Ag–P (2.57 Å) and 2.3 Au–P (2.57 Å) bonds per nm², for the two new faces together.", "The slab's two sides differ, so its energy and stress are their means, and any pair of numbers is in the order of the terminations.", "The slab is bare and stoichiometric. A learned potential (PET-OMat) chose its cut and starting positions, from which r²SCAN+rVV10 relaxed it, with its middle held. A reconstruction may have been missed, and no other thickness was tried.", "The values leave out spin–orbit coupling."], "caution": "Some of these results are doubtful; see the notes after them.", "structure": {"cell": {"a": 4.445, "c": 8.951}, "sites": [["Ba", "2g", 0, 0, 0.2501], ["Ag", "1c", "1/3", "2/3", 0], ["Au", "1f", "2/3", "1/3", 0.5], ["P", "1d", "1/3", "2/3", 0.5], ["P", "1e", "2/3", "1/3", 0]], "relaxed_in": "r²SCAN+rVV10", "starting_structure": "a calculated one from the Open Quantum Materials Database", "slab": {"atoms": 24, "thickness_A": 14.1, "surface_cell": {"a": 4.45, "b": 9.99, "gamma": 77.2}}}, "values": {"mean_surface_energy_J_per_m2": 0.98, "work_function_eV": [3.76, 1.94], "mean_tensile_surface_stress_averaged_over_directions_N_per_m": 0.4, "outer_atoms_move_out_from_slab_middle_A": [{"Ag": -0.22}, {"Ba": -0.17}]}, "ground_state": {"method": "r²SCAN+rVV10", "program": "dft", "energy_above_hull_meV_per_atom": 1, "magnetic_order": "none"}, "notes_on_the_results": {"notes": ["Those differ slightly, which adds to the error of any difference between the runs, and can by itself fail a check.", "Another cut of this face gives 0.87 J/m², as the mean of its two sides."]}, "run_times": {"this_property": ["The learned potential PET-OMat, first guess at the structure, which DFT may not use (6 atoms): 8 s on 4 vCPUs (AMD EPYC).", "The learned potential PET-OMat, screening and relaxations of candidate slabs, 3 runs (at most 112 atoms): from 19 s (1 face) to 2.5 min (13 faces) on 16 vCPUs (AMD EPYC), summing to 3.8 min.", "r²SCAN+rVV10 relaxation in a fixed cell, 3 runs (cell with vacuum): from 88 s (24 atoms, 36 k-points, 6 steps) to 2.9 min (48 atoms, 20 k-points, 7 steps) on 16 vCPUs (AMD EPYC), summing to 5.9 min.", "r²SCAN+rVV10 single point, 5 runs: from 38 s (12 atoms, 798 k-points) to 2.6 min (48 atoms, 42 k-points, cell with vacuum) on 16 vCPUs (AMD EPYC), summing to 6.1 min.", "r²SCAN+rVV10 single point, 2 runs (6 atoms): 1.9 min (1,495 k-points) and 1.9 min (1,482 k-points) on 4 vCPUs (AMD EPYC).", "r²SCAN+rVV10 single point with band energies, 2 runs (cell with vacuum): 92 s (30 atoms, 65 k-points, bands at 21 k-points) and 3.4 min (48 atoms, 42 k-points, bands at 17 k-points) on 16 vCPUs (AMD EPYC).", "r²SCAN+rVV10 relaxation in a fixed cell (24 atoms, 45 k-points, cell with vacuum, 7 steps): 6.3 min on 16 vCPUs (AMD EPYC).", "r²SCAN+rVV10 single point (24 atoms, 104 k-points, cell with vacuum): 4.3 min on 16 vCPUs (Intel Xeon).", "Together these used 8.6 vCPU-hours.", "These runs were for 4 cuts of its faces together."]}}